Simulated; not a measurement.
{"formula": "Ag2CuRhCl6", "space_group": "P1", "property": "band gap", "method": {"name": "HSE06, without phonons or spin–orbit coupling, but for the values that name the coupling", "program": "dft", "known_error": "In our tests on 13 compounds of Ru, Rh or Os without moments, to which it gave under 2.3 eV, HSE06's gap was always wider than the measured one, by 0.35 eV on average."}, "notes": ["HSE06's band edges were sought on its k-mesh, at points where the ground state's bands lie at or near their edges, and where its own levels pointed to a narrower gap. So a place that symmetry doesn't fix is usually taken from those bands, and is only rough.", "Coordinates of k are in the reciprocal axes of the conventional cell.", "The remaining notes are on the crystal's structure and ground state.", "r²SCAN binds monovalent Cu in halides too weakly against divalent Cu and the metal, by 0.3 to 0.5 eV for each Cu atom in our tests against measurement. So it makes the real CuCl, CuBr and CuI unstable, and halides with less Cu too stable."], "caution": "The crystal's structure or ground state is in some doubt; see the notes after the results.", "values": {"band_gap_eV": 2.22, "gap_type": "indirect", "valence_top_at": "zone-boundary point k = (0.5, 0, 0)", "conduction_bottom_at": "zone-boundary point k = (0.5, 0.5, −0.5)", "least_direct_gap_eV": 2.45, "least_direct_gap_at": "near k = (0.33, 0.55, −0.35)", "band_gap_with_spin_orbit_eV": 2.21}, "structure": {"cell": {"a": 6.067, "b": 6.685, "c": 6.545, "alpha": 119.86, "beta": 102.94, "gamma": 101.33}, "sites": [["Ag", "1a", 0, 0, 0], ["Ag", "1a", 0.271, 0.7807, 0.452], ["Cu", "1a", 0.5025, 0.1895, 0.1914], ["Rh", "1a", 0.2007, 0.4166, 0.7517], ["Cl", "1a", -0.0555, 0.0317, 0.625], ["Cl", "1a", -0.0536, 0.3656, 0.3835], ["Cl", "1a", -0.0219, 0.6105, 0.982], ["Cl", "1a", 0.4294, 0.2152, 0.5263], ["Cl", "1a", 0.458, 0.4801, 0.1248], ["Cl", "1a", 0.4652, 0.8059, 0.8689]], "relaxed_in": "r²SCAN+rVV10", "starting_structure": "a calculated one from the Alexandria database"}, "ground_state": {"method": "r²SCAN+rVV10", "program": "dft", "energy_above_hull_meV_per_atom": 10, "band_gap_eV": 1.07, "magnetic_order": "none"}, "notes_on_the_results": {"notes": ["The gap with spin–orbit coupling is HSE06's, less the 0.01 eV that the coupling takes from the gap in r²SCAN on this structure.", "The remaining notes are on the crystal's structure and ground state.", "The crystal's relaxation moved far from the starting structure.", "The crystal's strongest bonds, judged by their lengths, formed layers before its relaxation, and now form a three-dimensional network."]}, "run_times": {"this_property": ["HSE06 single point with band energies (10 atoms, 80 k-points, bands at 7 k-points): 62 s on 16 vCPUs (Intel Xeon).", "r²SCAN single point (10 atoms, 4×4×4 k-mesh): 15 s on 4 vCPUs (Intel Xeon).", "r²SCAN single point (10 atoms, 6×6×6 k-mesh): 10 s on 16 vCPUs (AMD EPYC).", "r²SCAN single point with band energies, 2 runs (10 atoms, 4×4×4 k-mesh): 14 s (bands at 160 k-points) and 21 s (bands at 88 k-points) on 16 vCPUs (Intel Xeon).", "r²SCAN single point with band energies (10 atoms, 4×4×4 k-mesh, bands at 15 k-points): 33 s on 4 vCPUs (Intel Xeon).", "r²SCAN+SOC single point with band energies (10 atoms, 4×4×4 k-mesh, with a search for the band edges over many further k-points): 84 s on 16 vCPUs (Intel Xeon).", "Together these used 54 vCPU-minutes.", "Of these, the runs added for a study of the band edges with spin–orbit coupling (methods run: r²SCAN, r²SCAN+SOC) used 38 vCPU-minutes.", "A calculation may also rest on runs that weren't added for it."]}}